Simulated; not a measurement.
{"formula": "Ag2AlF5", "space_group": "Immm", "property": "lattice thermal conductivity", "of": {"temperature_K": 600}, "method": {"name": "the phonons' Boltzmann equation with three-phonon, four-phonon and isotope scattering, and wave-like tunnelling between branches, on forces from r²SCAN", "program": "The DFT code, phono3py 4.13 and FourPhonon 1.3, with our own scripts for the force constants", "known_error": "In our tests near 300 K, some in PBEsol, crystals that were too anharmonic for this method or had imaginary modes came out at 0.3 to 4 times the measured value."}, "notes": ["The crystal is taken as perfectly ordered, and any mixing of its elements on one kind of site, as in a solid solution, would usually lower the conductivity, and greatly if their masses differ widely.", "An element's sites are numbered in the order in which the structure lists them.", "Wavevectors q are in the reciprocal axes of the conventional cell.", "The remaining notes are on the crystal's structure and ground state.", "r²SCAN puts Cu's and Ag's filled d levels too high, so such a compound's gap is typically 1 to 2 eV too narrow, and can close."], "caution": "Some of these results are doubtful; see the notes after them.", "values": {"conductivity_W_per_m_K": null}, "structure": {"cell": {"a": 3.689, "b": 5.639, "c": 9.931}, "sites": [["Ag", "4i", 0, 0, 0.3527], ["Al", "2a", 0, 0, 0], ["F", "2b", 0, 0.5, 0.5], ["F", "8l", 0, 0.2247, 0.128]], "relaxed_in": "r²SCAN", "starting_structure": "a calculated one from the Alexandria database"}, "ground_state": {"method": "r²SCAN", "program": "dft", "energy_above_hull_meV_per_atom": 0, "magnetic_order": "none"}, "notes_on_the_results": {"notes": ["The conductivity isn't settled, since at 600 K the calculated widths of its phonons are on average 17.3% of their frequencies, counting none as over 100%, and we trust this perturbation theory only up to 8%. Without four-phonon scattering, whose calculated rates are unsure once they are so high, the mean width would be 11.0%. The fitted force constants give no imaginary phonon.", "The solution itself came to 1.40 W/(m K), as a mean over directions. That and the figures below may be far off, and count as no values. In our tests, crystals that were too anharmonic mostly came out at 0.4 to 0.9 times their measured conductivities, but CuI at 4 times. The force constants were fitted to the forces in 140 randomly displaced supercells, with Born charges found by perturbation theory with r²SCAN.", "By direction, the solution came to 2.12 W/(m K) along a, 1.21 along b and 0.87 along c.", "The heat capacity is 3.06 MJ/(m³ K). In displacements as large as classical thermal motion's, the cubic forces are 27% of the harmonic ones. The strongest bonds set that figure, which says little of a loosely held atom. Over all the modes, most of which carry little heat, the phonons' widths are on average 17.3% of their frequencies, and would be 11.0% without four-phonon scattering. Four-phonon collisions make 31% of the scattering of those that carry the heat.", "Half of the heat is carried by phonons below 82 cm⁻¹, and nine tenths below 478, in a spectrum that reaches 681 and whose widest gap runs from 534 to 569. Half is carried by free paths of over 1.0 nm, in modes that hold 5.3% of the heat capacity. Half is carried by phonons that are faster than 2.3 km/s, and half by those that live longer than 0.36 ps. These medians follow whichever modes still carry the heat, so more scattering can raise them. Those figures are of the mean over directions. In the worst one, half of the heat is carried by modes that hold 0.74% of the heat capacity, and the carriers' velocities have a median component that way of 1.4 km/s, and their lifetimes a median of 0.94 ps. In the best, those are 3.8%, 2.8 km/s and 0.23 ps.", "By frequency, in steps of 100 cm⁻¹ from zero, the shares of the heat are 54, 10, 8, 9, 11 and 5%, with 3% above 600. By branch, counted from the lowest at each wavevector, the first 6 carry 15, 16, 17, 2, 1 and 3%, and the other 18 together 46%.", "These are the 8 modes with the largest shares of the heat on this mesh of 1,350 wavevectors, each with its number of equivalent wavevectors, its frequency, speed and lifetime, and their joint share: branch 3 at q = (1/15, 0, 0), ×2, 34 cm⁻¹, 5.2 km/s, 6.8 ps, 2.2%; branch 3 at q = (0, 1/9, 0), ×2, 31 cm⁻¹, 4.6 km/s, 6.4 ps, 1.8%; branch 3 at q = (1/15, 1/9, 1/5), ×8, 48 cm⁻¹, 4.5 km/s, 1.9 ps, 1.6%; branch 3 at q = (1/15, 0, 1/5), ×4, 38 cm⁻¹, 4.5 km/s, 3.0 ps, 1.4%; branch 2 at q = (0, 0, 1/5), ×2, 12 cm⁻¹, 1.7 km/s, 31 ps, 1.2%; branch 1 at q = (1/15, 0, 0), ×2, 10 cm⁻¹, 1.8 km/s, 33 ps, 1.2%; branch 3 at q = (1/15, 1/9, 0), ×4, 46 cm⁻¹, 5.0 km/s, 2.2 ps, 1.2%; branch 3 at q = (0, 1/9, 1/5), ×4, 36 cm⁻¹, 3.9 km/s, 3.5 ps, 1.2%. The modes nearest Γ also stand for the longer waves that the mesh misses, so their shares, and those of the lowest frequencies, depend on the mesh. The four-phonon rates are sampled at random, so the lifetime and share of a mode that is scattered mostly that way can be far off.", "It would be 31% higher without four-phonon scattering, the same with one isotope of each element, and the same by relaxation times, which treat every collision as resisting the flow. Tunnelling between modes gives 40% of it, or 0.56 W/(m K), which is left out of the shares of the heat above. Our own correction for the longest sound waves, which phono3py's mesh samples poorly, gives 4% of the conductivity. In grains of 100 nm, whose walls scatter every phonon, it is 1.35 W/(m K), or 96% as much. That includes 0.56 W/(m K) of tunnelling, which was calculated again with the walls' scattering added to the modes' widths. Of the heat in those grains, tunnelling aside, half is carried below 94 cm⁻¹ and nine tenths below 479, and the lowest three branches carry 45%. With tunnelling, the conductivity within such a grain is 2.06 W/(m K) along a, 1.16 along b and 0.84 along c. Tunnelling isn't calculated again for the mean values without four-phonon scattering and with one isotope of each element, but is held at 0.56 W/(m K).", "By the fitted force constants, the lowest optical mode at Γ is 79 cm⁻¹, moving the atoms mostly along a, with 95% of its kinetic energy on Ag; and the lowest mode of the waves that double the cell, at q = (1/2, 1/2, 0), is 33 cm⁻¹, with 71% of its kinetic energy on Ag and 29% on F (17% on F2 and 12% on F1). Under 40 cm⁻¹ the fit can be off by tens of cm⁻¹, and can hide a weak instability. A mode can be low because its atoms are heavy, so these shares needn't show which atom is held most loosely.", "At 600 K its phonons are strongly damped. Heat then also shifts their frequencies, which is left out, and can change the value by a third or more.", "A separate calculation of its harmonic spectrum, by frozen waves, found no imaginary mode at its own wavevectors."]}, "run_times": {"this_property": ["Drawing of randomly displaced supercells: 2 s on 4 vCPUs (AMD EPYC).", "r²SCAN single point, 144 runs: from 6 s (24 atoms, 2×2×2 k-mesh) to 23 s (40 atoms, 12 k-points) on 4 vCPUs (AMD EPYC), summing to 30 min.", "r²SCAN DFPT permittivity and Born charges with their ground state (8 atoms, 135 k-points, further k-points of its own for the field's response): 15 s on 16 vCPUs (AMD EPYC).", "phono3py and FourPhonon, phonon Boltzmann transport with three-phonon scattering and randomly sampled four-phonon processes, after a fit of force constants to given forces (8 atoms, 1,350 three-phonon q-points): 6.6 min on 16 vCPUs (AMD EPYC).", "Together these used 3.8 vCPU-hours."]}}